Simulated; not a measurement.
{"formula": "InBr", "space_group": "Cmcm", "property": "relaxed structure and ground state", "method": {"name": "r²SCAN", "program": "dft", "in_general": "The crystal is relaxed with density functional theory in a plane-wave PAW code, using r²SCAN, a meta-GGA functional, with spin. DFT starts from a learned potential's guess (PET-MAD or PET-OMat) where that lies near the starting structure, and from the starting structure too where the guess goes far. A few collinear magnetic orders are tried wherever a moment survives, and the relaxation keeps the starting symmetry unless such an order lowers it. All this is at 0 K, for perfectly ordered crystals, without zero-point energy, spin–orbit coupling, a Hubbard U or long-range dispersion forces."}, "values": {"volume_Å3_per_atom": 32.54, "density_g_per_cm3": 4.97, "formation_energy_eV_per_atom": -0.765, "cohesive_energy_eV_per_atom": 2.63, "band_gap_eV": 1.28, "least_direct_gap_eV": 1.64, "magnetic_order": "none"}, "structure": {"cell": {"a": 4.576, "b": 12.423, "c": 4.579}, "sites": [["In", "4c", 0, 0.1073, 0.25], ["Br", "4c", 0, 0.3477, 0.25]], "relaxed_in": "r²SCAN", "starting_structure": "a measured one from the Crystallography Open Database", "before_relaxation": {"space_group": "Cmcm", "cell": {"a": 4.46, "b": 12.39, "c": 4.73}, "sites": [["In", "4c", 0, 0.114, 0.25], ["Br", "4c", 0, 0.34, 0.25]]}}, "measured": ["Measured at an unlisted temperature: a = 4.460 Å, b = 12.390 Å and c = 4.730 Å (Wyckoff, Crystal Structures, volume 1, 1963; COD 9008982). The relaxed volume is 0.4% smaller. In the measured cell, the relaxed fractional coordinates put every atom within 0.10 Å of its measured place."], "notes_on_the_results": {"notes": ["Relaxed InBr: space group Cmcm, 4 atoms in the primitive cell, 32.54 Å³ per atom, 4.97 g/cm³", "Neighbours: In has 5 Br (1 at 2.99 and 4 at 3.28 Å) and 2 In at 3.51 Å. Br has 5 In (1 at 2.99 and 4 at 3.28 Å).", "The strongest bonds, judged by their lengths, form layers, and the shortest contact between those is In–In at 3.51 Å.", "Formation energy: −0.765 eV per atom, from tetragonal In (space group I4/mmm) and solid Br₂ (space group Cmce).", "Magnetism: no moments survive from a start with parallel spins.", "Band gap (r²SCAN): 1.28 eV, indirect, from a point near k = (0.53, 0.08, 0) to a point near k = (0, 1, 0.34). The least direct gap is 1.64 eV, at a point near k = (0, 1, 0.33). Here k is in the reciprocal axes of the conventional cell."]}, "run_times": {"this_calculation": ["r²SCAN single point (4 atoms, 64 k-points, spin-polarised): 10 s on 4 vCPUs (Intel Xeon).", "r²SCAN relaxation, 2 runs (4 atoms): 16 s (288 k-points, 5 steps) and 23 s (64 k-points, 8 steps) on 4 vCPUs.", "r²SCAN single point with band energies, 2 runs (4 atoms, 72 k-points): 4 s (bands at 38 k-points) and 5 s (bands at 100 k-points) on 4 vCPUs (AMD EPYC).", "Together these used 3.9 vCPU-minutes."]}}